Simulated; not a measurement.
{"material": "amorphous Sb₃₈Te₃₄Se₂₈", "family": "selector and phase-change alloys", "design": {"base": "Te", "second": "Se", "second_percent": 28, "third": "Sb", "third_percent": 38, "fourth": null, "fourth_percent": 0}, "nominal_atomic_percent": {"Sb": 38.0, "Se": 28.0, "Te": 34.0}, "method": "One cell of this glass, which learned potentials quenched from the melt and DFT then relaxed. One cell's values scatter about the glass's. The melts were cooled under a load, which was chosen to bring six trial glasses near their measured densities. So fast a quench leaves more disorder than a real glass has, and the composition may really crystallise or unmix. VASP then calculated the cells in r²SCAN+rVV10 at one k-point, without spin. A cell counts as relaxed if no force is over 0.15 eV/Å. A learned potential proposes how the ions follow a strain or a field, and directions in which it slides are pinned. That can leave one cell's modulus a fifth too high. The moduli are Voigt's averages, an upper bound. Neighbours are counted within 0.4 Å of the sum of their covalent radii but not across four-membered rings, and their means are over the atoms. The mean bond length averages each kind of bond's median. The formation energy is from the elements' crystals and molecules, whose runs had their own cutoff and k-meshes, with no correction. The electrons' responses are plain r²SCAN's. The spectrum is of independent electrons on a finer mesh, with the empty bands raised by HSE06's shift. Tauc's line is fitted where α is 100,000 to 400,000 per cm. The index is at 1550 nm, from that spectrum alone. The index leaves out the defects' absorption, below the Tauc gap or under 0.25 eV in r²SCAN. A nearly gapless cell's index can be a fifth from the others'.", "check_against_measurements": {"summary": "Against measurements on chalcogenide films and glasses, this method's mean error, and its root-mean-square error in a change, were: density 3% low and 4% (32 cases, and 1 with no value); Young's modulus 14% low and 20% (32 cases); index 7% high and 11% (18 cases); dielectric constant κ 4% high and 24% (8 cases, and 2 with no value); Tauc gap 22% low and 29% (27 cases). Over amorphous materials of all sorts, they were 1% high and 2% for 50 bond lengths, and 1% high and 13% for 53 coordination numbers. Between like materials the Tauc gap did no better than predicting no change. There were too few cases to judge dielectric constant κ. No formation energy or thermal conductivity was compared.", "properties": {"density": {"bar": "met", "least_change_taken_as_resolved": "10%"}, "Young's modulus": {"bar": "missed, with an error in a change of 20%, against a bar of 13% and 44% for predicting no change", "least_change_taken_as_resolved": "22%"}, "refractive index": {"bar": "missed, with an error in a change of 11%, against a bar of 3.5% and 22% for predicting no change", "least_change_taken_as_resolved": "13%"}, "mean bond length": {"bar": "missed, with an error in a change of 2.7% among films, against a bar of 2% and 22% for predicting no change", "least_change_taken_as_resolved": "4%"}, "mean coordination number": {"bar": "missed, with an error in a change of 13% (15% among films), against a bar of 10% and 69% for predicting no change", "least_change_taken_as_resolved": "17%"}}, "failed": {"Tauc gap, between like materials": "an error in a change of 29%, against a bar of 9% and 24% for predicting no change"}}, "atoms_in_the_cell": {"Sb": 38, "Se": 28, "Te": 34}, "density_g_per_cm3": 5.445, "youngs_modulus_gpa": 16.263, "mean_coordination": 2.54, "mean_bond_length_angstrom": 2.762, "formation_energy_ev_per_atom": -0.076, "refractive_index": 3.909, "tauc_gap_ev": 1.065, "bulk_modulus_gpa": 14.845, "shear_modulus_gpa": 6.173, "hse06_gap_between_levels_at_gamma_ev": 0.867, "failures": ["It gave no response to a field. The electrons didn't reach self-consistency."], "structure_from_the_learned_potential": {"cubic_cell_side_angstrom": 14.79, "positions_angstrom": {"Sb": [[3.216, 3.758, 9.055], [13.199, 9.057, 9.72], [4.118, 12.497, 10.363], [9.199, 5.062, 5.294], [11.112, 14.494, 3.804], [13.387, 9.314, 3.98], [0.215, 11.662, 12.698], [8.805, 2.533, 2.296], [1.098, 14.45, 8.976], [5.808, 2.864, 0.222], [8.059, 1.634, 7.981], [2.096, 1.389, 0.747], [9.634, 9.439, 5.45], [6.895, 5.514, 14.423], [14.058, 5.348, 11.928], [14.399, 3.928, 8.422], [11.82, 2.038, 9.404], [13.982, 0.881, 12.296], [7.06, 14.3, 11.769], [2.451, 9.262, 4.398], [7.479, 11.85, 3.821], [3.651, 14.322, 4.936], [9.99, 7.844, 12.576], [4.133, 11.741, 1.749], [2.273, 8.969, 9.721], [7.052, 10.448, 13.379], [11.101, 11.392, 1.471], [0.985, 3.637, 3.74], [10.04, 11.152, 10.584], [12.996, 2.317, 1.444], [6.04, 9.768, 8.678], [12.185, 6.779, 6.8], [6.348, 7.433, 4.113], [8.573, 3.072, 11.316], [12.778, 12.577, 7.514], [1.151, 9.362, 0.864], [2.99, 4.978, 12.685], [6.081, 2.335, 4.367]], "Se": [[1.578, 5.467, 7.864], [12.49, 9.213, 1.461], [4.933, 11.355, 4.243], [1.103, 11.292, 10.23], [7.02, 3.837, 6.307], [14.695, 2.683, 14.159], [4.277, 5.601, 10.548], [8.509, 9.499, 3.093], [11.624, 9.948, 12.306], [1.503, 2.877, 10.764], [7.734, 5.501, 11.977], [6.588, 11.85, 0.907], [4.793, 13.576, 12.723], [8.142, 5.682, 2.989], [4.064, 2.488, 13.163], [0.522, 1.151, 2.971], [11.332, 11.747, 4.042], [4.608, 6.599, 14.062], [11.52, 7.288, 4.323], [11.076, 9.736, 8.426], [1.213, 14.047, 12.876], [13.185, 4.487, 6.127], [7.836, 11.181, 6.365], [8.58, 8.742, 14.608], [3.648, 14.647, 8.813], [2.426, 10.822, 13.846], [13.795, 4.598, 2.309], [8.321, 9.075, 10.937]], "Te": [[4.289, 5.484, 4.324], [0.743, 12.615, 6.808], [9.033, 14.518, 1.879], [3.763, 8.714, 1.91], [0.574, 7.31, 3.539], [1.04, 7.679, 12.259], [4.67, 9.258, 11.146], [12.483, 0.519, 6.626], [0.682, 11.445, 2.761], [13.328, 13.109, 0.829], [13.271, 6.992, 14.064], [9.863, 3.858, 8.43], [3.59, 10.639, 7.558], [6.791, 12.488, 9.277], [9.848, 14.203, 6.311], [12.193, 6.408, 10.074], [6.398, 14.591, 5.66], [12.749, 13.02, 10.308], [7.987, 1.511, 13.717], [3.526, 2.307, 5.607], [10.983, 6.321, 0.906], [10.851, 2.759, 4.146], [14.45, 8.476, 7.09], [6.12, 2.152, 10.06], [11.713, 3.242, 11.98], [8.946, 12.504, 13.164], [0.561, 1.641, 6.961], [4.434, 0.017, 2.248], [7.882, 7.372, 6.576], [11.807, 14.708, 13.837], [9.748, 0.178, 9.949], [2.882, 3.968, 1.616], [3.981, 7.59, 6.189], [10.55, 3.694, 0.161]]}}, "structure_relaxed_by_dft": {"cubic_cell_side_angstrom": 15.049, "positions_angstrom": {"Sb": [[3.066, 3.877, 9.193], [13.466, 9.15, 9.892], [4.096, 12.832, 10.59], [9.244, 5.108, 5.321], [11.337, 14.719, 3.652], [13.395, 9.505, 4.082], [0.261, 11.881, 12.979], [8.962, 2.596, 2.075], [1.228, 0.052, 9.285], [5.917, 2.999, 0.184], [8.137, 1.697, 8.131], [2.477, 1.479, 0.544], [9.46, 9.352, 5.864], [6.743, 5.762, 14.729], [14.177, 5.538, 12.055], [14.462, 3.975, 8.56], [11.95, 1.498, 9.619], [14.31, 0.854, 12.559], [7.067, 14.598, 12.038], [2.395, 9.546, 4.512], [7.673, 11.898, 3.926], [3.902, 14.442, 4.842], [10.263, 8.196, 12.796], [4.376, 11.898, 1.726], [2.333, 9.223, 9.928], [7.333, 10.626, 13.611], [11.572, 11.659, 1.131], [1.292, 3.511, 3.862], [10.4, 11.493, 10.773], [13.812, 1.966, 1.579], [6.177, 10.044, 8.877], [12.331, 6.885, 6.853], [6.265, 7.425, 4.304], [8.567, 3.414, 11.466], [13.196, 12.932, 7.561], [1.079, 9.525, 0.944], [2.809, 5.176, 12.848], [6.326, 2.121, 4.327]], "Se": [[1.32, 5.687, 8.429], [12.68, 9.368, 1.528], [5.068, 11.537, 4.258], [1.042, 11.445, 10.45], [7.161, 3.745, 6.23], [0.112, 2.621, 14.431], [4.266, 5.561, 10.782], [8.567, 9.436, 3.429], [11.932, 10.295, 12.529], [1.495, 2.68, 10.853], [7.836, 5.759, 12.367], [6.846, 11.85, 1.024], [4.808, 13.871, 13.008], [8.036, 5.765, 3.102], [4.069, 2.609, 13.471], [0.91, 1.034, 3.014], [11.226, 12.07, 3.684], [4.409, 6.721, 14.278], [11.737, 7.406, 4.359], [11.417, 10.109, 8.659], [1.31, 14.276, 12.97], [13.422, 4.633, 6.218], [7.951, 11.379, 6.553], [8.978, 9.095, 14.92], [3.773, 14.96, 8.992], [2.395, 10.93, 14.126], [14.117, 4.282, 2.599], [8.569, 9.421, 11.187]], "Te": [[4.122, 5.62, 4.874], [0.873, 13.072, 7.095], [9.182, 14.871, 1.851], [3.686, 8.859, 2.047], [0.452, 7.627, 3.702], [1.027, 7.757, 12.437], [4.77, 9.504, 11.329], [12.627, 0.662, 6.785], [0.623, 11.714, 2.75], [13.959, 13.265, 0.854], [13.505, 6.987, 14.389], [10.193, 3.64, 8.514], [3.707, 10.949, 7.827], [6.78, 12.798, 9.548], [10.067, 14.599, 6.175], [12.26, 6.571, 10.239], [6.612, 14.705, 5.7], [13.026, 13.427, 10.372], [8.071, 1.791, 13.825], [3.777, 2.167, 5.612], [11.099, 6.054, 0.573], [10.871, 2.975, 4.007], [14.568, 8.586, 7.249], [6.232, 2.419, 10.135], [11.754, 3.416, 12.336], [9.02, 12.877, 13.356], [0.616, 1.793, 7.108], [4.714, 14.991, 2.153], [7.643, 7.29, 6.832], [12.182, 14.784, 13.966], [9.678, 0.003, 9.998], [3.016, 4.031, 1.659], [3.779, 7.926, 6.405], [11.338, 3.37, 0.05]]}}, "run_times": ["melt and quench on a learned NEP in LAMMPS, and an anneal on PET-MAD-S 1.6, 6 runs (100 atoms): 791 to 1,085 s each on 4 vCPUs (Intel Xeon).", "r²SCAN+rVV10 relaxation in VASP, 6 runs (100 atoms): 1,064 to 2,810 s each on 16 vCPUs (AMD EPYC, Intel Xeon).", "r²SCAN response to a field in VASP, with no result, 3 runs: 163 to 7,848 s each on 16 vCPUs (AMD EPYC, Intel Xeon).", "r²SCAN+rVV10 elastic constants in VASP, 5 runs (100 atoms): 1,185 to 2,194 s each on 16 vCPUs (AMD EPYC, Intel Xeon).", "HSE06 levels in VASP, 4 runs (100 atoms): 222 to 352 s each on 16 vCPUs (AMD EPYC).", "r²SCAN optical spectrum in VASP, 4 runs (100 atoms): 694 to 1,181 s each on 16 vCPUs (AMD EPYC).", "r²SCAN response to a field in VASP (100 atoms): 2,452 s on 16 vCPUs (AMD EPYC).", "r²SCAN+rVV10 force constants in VASP (100 atoms): 863 s on 16 vCPUs (AMD EPYC).", "r²SCAN+rVV10 elastic constants in VASP, with no result: 369 s on 16 vCPUs (AMD EPYC)."]}